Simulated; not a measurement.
{"formula": "CaScZn10", "space_group": "Pmmm", "property": "Bader charges", "method": {"name": "r²SCAN, with Bader's analysis of the density", "program": "our DFT code", "known_error": "In our tests on over 100 crystals, our DFT code's and VASP's mean charges of an element differed by 0.01 e in the median, and by about 0.3 e at most, in perchlorates, where our DFT code's match a calculation with all the electrons."}, "notes": ["Sites are numbered by element in the order of the structure's list, and are given only where an element's atoms differ by 0.05 e or more.", "A Bader charge is not an oxidation state: in a salt it's usually smaller, and in an alloy it also counts how the atoms share the space.", "Our own script averages the atoms' charges, and gives any maximum of the density on a bond between two like atoms of a non-metal or metalloid to those atoms.", "Electrons between the atoms, as in an electride, count as an atom's unless the density has a maximum there."], "structure": {"cell": {"a": 4.141, "b": 5.222, "c": 9.041}, "sites": [["Ca", "1a", 0, 0, 0], ["Sc", "1g", 0, 0.5, 0.5], ["Zn", "1d", 0.5, 0, 0.5], ["Zn", "1f", 0.5, 0.5, 0], ["Zn", "2q", 0, 0, 0.3393], ["Zn", "2r", 0, 0.5, 0.1733], ["Zn", "4v", 0.5, 0.2549, 0.2579]], "relaxed_in": "r²SCAN", "starting_structure": "a calculated one from the Alexandria database"}, "values": {"mean_charges_e": {"Ca": 1.36, "Sc": 1.53, "Zn": -0.29}, "charges_of_unlike_sites_e": {"Zn1": -0.27, "Zn2": -0.32, "Zn3": -0.27, "Zn4": -0.26, "Zn5": -0.31}, "mean_basin_volumes_Å3": {"Ca": 14.0, "Sc": 13.1, "Zn": 16.8}}, "ground_state": {"method": "r²SCAN", "program": "our DFT code", "energy_above_hull_meV_per_atom": 14, "magnetic_order": "none"}, "run_times": {"this_property": ["Our DFT code, r²SCAN single point with Bader charges (12 atoms, 448 k-points): 59 s on 4 vCPUs (AMD EPYC)."]}}